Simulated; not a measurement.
{"formula": "Ba2MoO5", "space_group": "Pna2_1", "property": "piezoelectric response", "method": {"name": "r²SCAN, from the Berry phases and stresses of strained cells, the Born charges and the vibrations at Γ, at 0 K", "program": "dft", "known_error": "In our tests of r²SCAN on three crystals like wurtzite, d₃₃ was 2 to 20% from the measured one, and a soft crystal's coefficients, or those whose electrons' and atoms' parts largely cancel, can be much further off."}, "notes": ["The coefficients are the independent ones of one domain, in Voigt's notation, with x along a and y in the plane of a and b. e is for a held strain, and d for a free crystal.", "The remaining notes are on the crystal's structure and ground state.", "In a wide-gap oxide of Ti, V, Nb, Ta, Mo or W, the gap in r²SCAN is typically 0 to 15% below the measured edge of absorption, by our tests."], "structure": {"cell": {"a": 7.474, "b": 11.373, "c": 5.825}, "sites": [["Ba", "4a", 0.0228, 0.2123, 0.0045], ["Ba", "4a", 0.1898, 0.4158, 0.5], ["Mo", "4a", 0.1894, 0.0692, 0.5054], ["O", "4a", 0.0138, 0.0029, 0.7158], ["O", "4a", 0.0354, 0.1958, 0.4754], ["O", "4a", 0.1638, 0.6192, 0.2282], ["O", "4a", 0.182, 0.6138, 0.7467], ["O", "4a", 0.2249, 0.4101, 0.9716]], "relaxed_in": "r²SCAN", "starting_structure": "a guess, made by putting other elements into another crystal's structure, and relaxing or resizing it with learned potentials"}, "values": {"largest_longitudinal_e_C_per_m2": 2.67, "largest_longitudinal_d_pC_per_N": 27.6, "largest_shear_d_pC_per_N": 33.8, "size_of_hydrostatic_d_pC_per_N": 30.2, "largest_longitudinal_g_mV_m_per_N": 78.3, "largest_thickness_coupling_k2_percent": 18.6, "largest_shear_thickness_coupling_k2_percent": 9.7, "largest_clamped_film_e31f_C_per_m2": 1.16, "largest_harvesting_figure_GPa": 5.1, "e_C_per_m2": {"e15": 0.34, "e24": 0.07, "e31": 1.36, "e32": 0.36, "e33": 2.67}, "d_pC_per_N": {"d15": 10.9, "d24": 1.7, "d31": 18.2, "d32": -15.6, "d33": 27.6}, "elastic_constants_GPa": {"C11": 96.1, "C12": 60.2, "C13": 20.0, "C22": 157, "C23": 62.0, "C33": 118, "C44": 43.5, "C55": 31.5, "C66": 45.7}}, "ground_state": {"method": "r²SCAN", "program": "dft", "energy_above_hull_meV_per_atom": 0, "magnetic_order": "none"}, "notes_on_the_results": {"notes": ["The longitudinal e is largest in size along c, at +2.67 C/m². Of that, −0.03 comes from the electrons with the atoms held, and +2.70 from the atoms' shifts, to which the vibration at 128 cm⁻¹ (48% O, 34% Ba and 18% Mo, by kinetic energy) gives +1.80.", "A plate's most nearly longitudinal thickness vibration has a coupling k² of up to 18.6%, with the plate's normal along c. Along it, the static permittivity with the cell held is 29.6, and the stiffness against stretching is 118 GPa. A shear thickness vibration's k² is up to 9.7%, with the normal along (x, y, z) = (0.00, 0.62, 0.78). Its motion is along (x, y, z) = (0.00, 0.75, −0.66), with an e of 0.94 C/m² in size and a stiffness at zero field of 37.4 GPa. The static permittivity along that normal is 24.5.", "In a film that its substrate holds in the plane, the transverse coefficient e₃₁,f, which is the charge on its faces for a stretch in the plane, is up to 1.16 C/m² in size, with the film's normal along (x, y, z) = (0.00, 0.55, 0.83). With that normal, e₃₁,f is +1.16 C/m² for a stretch along (x, y, z) = (1.00, 0.00, 0.00), against +0.20 for one across that. Of the +1.16, −0.07 comes from the electrons with the atoms held, and +1.23 from the atoms' shifts. The harvesting figure e₃₁,f²/ε is up to 5.1 GPa, with the normal along (x, y, z) = (0.00, 0.63, 0.77), where e₃₁,f is 1.14 C/m² in size and the film's relative permittivity is 28.8.", "In size, the largest longitudinal d is 27.6 pC/N, along c. The largest voltage coefficient g of a plate with electrodes on its faces, which is d over the free crystal's permittivity, both along its normal, is 78.3 mV m/N, along (x, y, z) = (0.44, 0.00, 0.90). The largest shear coefficient of any cut is 33.8 pC/N in size, with the field along c, and the shear in the plane normal to the field. The hydrostatic coefficient, which is the polarisation that an equal pressure on all sides gives, is 30.2 pC/N in size. For a field along the polar axis, in whichever sense gives the larger result, the least of the three principal strain coefficients is −15.6 pC/N."]}, "run_times": {"this_property": ["r²SCAN DFPT Γ-point phonons, permittivity and Born charges with their ground state (32 atoms, 16 k-points, further k-points of its own for the field's response): 2.2 min on 16 vCPUs (AMD EPYC).", "r²SCAN single point with Berry-phase polarisation, 7 runs (32 atoms, 60 k-points): 75 s to 1.8 min each on 16 vCPUs (AMD EPYC), summing to 11 min.", "Together these used 3.6 vCPU-hours."]}}